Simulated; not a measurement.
{"formula": "Ba2ScHfS6", "space_group": "Fm-3m", "property": "electric field gradients and quadrupole couplings", "method": {"name": "r²SCAN+rVV10", "program": "dft", "known_error": "In our tests on 74 crystals, 83 quadrupole couplings of various elements lay typically 10% from the measured ones, and within 25% four times in five, though small ones can be far off."}, "notes": ["The gradients are for atoms at rest. Vzz is the tensor's principal value of largest size. A coupling is the size of eQVzz/h, for the isotope's tabulated quadrupole moment Q (Stone, IAEA, INDC(NDS)-0833, 2021).", "Spin–orbit coupling is left out, which can move the gradients at and beside Hf. In our tests it moved some heavy elements' by next to nothing, and Bi's in Bi₂Se₃ by over half."], "caution": "The crystal's structure or ground state is in some doubt; see the notes after the results.", "structure": {"cell": {"a": 9.958}, "sites": [["Ba", "8c", 0.25, 0.25, 0.25], ["Sc", "4a", 0, 0, 0], ["Hf", "4b", 0.5, 0.5, 0.5], ["S", "24e", 0.2507, 0, 0]], "relaxed_in": "r²SCAN+rVV10", "starting_structure": "a calculated one from the Alexandria database"}, "values": {"sites": {"Ba": {"Vzz_1e21_V_per_m2": 0.0}, "Sc": {"Vzz_1e21_V_per_m2": 0.0}, "Hf": {"Vzz_1e21_V_per_m2": 0.0}, "S": {"Vzz_1e21_V_per_m2": -2.84, "asymmetry": 0.0, "Vzz_axis": "along ⟨100⟩ (along its bonds to Hf and Sc)", "isotope": "33S", "quadrupole_coupling_size_MHz": 4.76, "highest_NQR_line_MHz": 2.38}}}, "ground_state": {"method": "r²SCAN+rVV10", "program": "dft", "energy_above_hull_meV_per_atom": 87, "magnetic_order": "none", "kind_of_order_is_decided_in_this_method": false}, "notes_on_the_results": {"notes": ["Among the atoms of S, Vzz lies along 3 different directions.", "By Löwdin's projections, S's p orbital along the axis of Vzz holds 1.59 electrons, and the two across it 1.58 each on average. These counts move charge from anions to cations, so they compare only between sites with like neighbours, and to about 0.03 electron. In our tests an imbalance of under 0.2 electron followed the gradient poorly.", "The remaining notes are on the crystal's structure and ground state.", "The magnetic order is undecided, since the lowest states are too close to rank with confidence."]}, "run_times": {"this_property": ["r²SCAN+rVV10 single point with electric field gradients (10 atoms, 12×12×12 k-mesh): 9 s on 16 vCPUs (Intel Xeon).", "r²SCAN+rVV10 single point with electric field gradients (10 atoms, 9×9×9 k-mesh): 10 s on 4 vCPUs (AMD EPYC).", "r²SCAN+rVV10 single point (10 atoms, 7×7×7 k-mesh): 8 s on 4 vCPUs (AMD EPYC).", "Together these used 3.6 vCPU-minutes."]}}